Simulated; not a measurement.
{"formula": "Sr2AuZn3", "space_group": "Fmmm", "property": "plasma frequency and Fermi velocity", "method": {"name": "r²SCAN", "program": "The DFT code and BoltzTraP2 26.3.1", "known_error": "In our tests on 28 metals, its plasma frequencies missed the measured ones by 13% in the median and were mostly too high, most of all in the magnets Fe and FeSn, at 1.7 and 2.6 times the measured."}, "notes": ["BoltzTraP2 interpolated the bands from 5792 irreducible k-points. The sums over the Fermi surface are at 300 K, without spin–orbit coupling. The plasma frequency is Drude's, unscreened. All electrons are taken to have one mean free path λ, which isn't calculated. Correlations that make electrons heavier are left out."], "values": {"plasma_frequency_eV": 4.97, "rms_fermi_velocity_1e5_m_per_s": 6.38, "resistivity_times_mean_free_path_1e-16_ohm_m2": 14.1, "lowest_plasma_frequency_eV": 4.19, "highest_plasma_frequency_eV": 5.35, "resistivity_times_mean_free_path_along_best_axis_1e-16_ohm_m2": 12.6, "resistivity_times_mean_free_path_along_worst_axis_1e-16_ohm_m2": 18.3}, "structure": {"cell": {"a": 8.562, "b": 9.041, "c": 15.531}, "sites": [["Sr", "8f", 0.25, 0.25, 0.25], ["Sr", "8g", 0.243, 0, 0], ["Au", "8i", 0, 0, 0.1667], ["Zn", "8i", 0, 0, 0.3355], ["Zn", "16m", 0, 0.2463, 0.4173]], "relaxed_in": "r²SCAN", "starting_structure": "a calculated one from the Alexandria database"}, "ground_state": {"method": "r²SCAN", "program": "dft", "energy_above_hull_meV_per_atom": 14, "magnetic_order": "none"}, "notes_on_the_results": {"notes": ["The plasma frequency is 5.35 eV along c, 5.29 along b and 4.19 along a, with a root mean square of 4.97. On their own k-mesh, these sums have 0.58 states per eV and atom at the Fermi level.", "The resistivity times λ is 12.6 × 10⁻¹⁶ Ω m² along b, 12.7 along c and 18.3 along a, with a harmonic mean of 14.1."]}, "run_times": {"this_property": ["r²SCAN single point with band energies, 15 runs (12 atoms, 189 k-points): from 12 s (bands at 50 k-points) to 69 s (bands at 1,448 k-points) on 16 vCPUs (AMD EPYC), summing to 11 min.", "BoltzTraP2, band interpolation and Boltzmann transport, 5 runs (12 atoms, 7 bands): from 6 s (50 irreducible k-points) to 29 s (2,116 irreducible k-points) on 4 vCPUs (AMD EPYC), summing to 58 s.", "BoltzTraP2, band interpolation and Boltzmann transport (12 atoms, 7 bands, 5,792 irreducible k-points): 1.7 min on 32 vCPUs (Intel Xeon).", "Together these used 4.0 vCPU-hours."]}}